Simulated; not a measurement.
{"material": "amorphous W₅₁Y₂₀Pd₁₇Al₁₂", "nominal_atomic_percent": {"Al": 12.0, "Pd": 17.0, "W": 51.0, "Y": 20.0}, "how_its_cells_were_made": "The learned potential PET-MAD-S 1.6 cooled 6 melts of about 100 atoms (starting temperature 2900 to 3200 K) at 32 to 35 K/ps, with its pressure corrected to DFT's, to 45% of their starting temperature, and then to 300 K in a few ps. VASP, in r²SCAN at one k-point, without spin, then relaxed each glass's atoms and volume at 0 K. So fast a quench leaves more disorder than a real glass has, and the composition may really crystallise or unmix.", "caution": "Some of these results are doubtful; see the notes after them.", "cell": "Number 4 of 6. One cell's values scatter about the glass's.", "atoms_in_the_cell": {"Al": 12, "Pd": 17, "W": 51, "Y": 20}, "structure": {"method": "A learned potential's quench, relaxed in r²SCAN by VASP.", "cubic_cell_side_angstrom": 12.384, "positions_angstrom": {"Al": [[11.9, 5.13, 7.01], [5.23, 7.8, 0.28], [8.54, 8.4, 2.49], [2.46, 7.86, 12.37], [4.29, 7.16, 6.96], [10.98, 5.61, 10.65], [0.94, 7.86, 3.07], [7.31, 6.4, 1.44], [10.29, 10.33, 7.26], [1.18, 3.76, 2.5], [9.6, 2.2, 1.16], [10.55, 3.22, 5.28]], "Pd": [[0.48, 4.05, 5.0], [10.86, 3.42, 11.73], [5.13, 4.71, 5.02], [8.56, 4.5, 0.49], [11.71, 8.08, 11.1], [8.21, 9.5, 8.73], [8.67, 5.22, 9.65], [6.6, 7.11, 9.07], [9.41, 8.98, 4.96], [8.21, 2.31, 5.68], [9.17, 5.04, 6.53], [2.64, 8.32, 5.11], [11.03, 3.6, 2.71], [3.63, 5.88, 11.41], [2.93, 2.79, 4.58], [1.89, 6.13, 1.6], [0.21, 4.22, 9.23]], "W": [[0.22, 2.04, 7.3], [2.58, 11.09, 5.53], [6.99, 0.83, 3.57], [0.1, 1.68, 10.5], [1.93, 9.86, 10.75], [5.19, 2.61, 3.3], [4.6, 11.92, 7.19], [3.1, 1.86, 1.72], [2.55, 0.59, 11.46], [4.11, 11.08, 9.81], [0.37, 11.6, 6.54], [7.82, 0.1, 1.11], [8.19, 11.16, 11.19], [0.81, 10.55, 3.6], [9.01, 12.28, 8.83], [11.13, 9.18, 2.74], [5.52, 9.39, 8.02], [5.41, 1.76, 5.9], [0.51, 9.54, 0.84], [1.88, 12.18, 8.79], [10.91, 11.17, 4.7], [7.07, 1.52, 7.87], [4.23, 4.01, 9.7], [3.97, 10.29, 12.31], [6.55, 11.72, 9.12], [4.51, 12.3, 4.29], [11.54, 0.07, 8.81], [11.28, 12.02, 1.82], [0.18, 1.61, 0.88], [5.68, 0.02, 11.6], [2.65, 1.23, 6.73], [10.29, 0.46, 11.46], [0.08, 11.51, 11.47], [1.88, 11.85, 1.4], [4.91, 12.31, 1.64], [4.0, 8.18, 10.03], [9.93, 10.16, 0.59], [8.88, 11.02, 2.99], [9.72, 1.05, 3.68], [6.7, 9.98, 0.93], [6.4, 10.44, 3.48], [6.13, 9.5, 10.67], [4.88, 9.67, 5.6], [4.44, 2.46, 11.81], [4.69, 1.54, 9.07], [2.32, 2.47, 9.42], [10.41, 10.27, 10.09], [0.25, 9.87, 8.79], [10.42, 0.75, 6.38], [2.79, 9.54, 7.86], [6.47, 2.45, 1.14]], "Y": [[8.68, 7.82, 11.44], [1.31, 6.91, 9.38], [11.32, 6.27, 1.17], [7.9, 4.13, 3.48], [0.54, 1.23, 4.06], [5.81, 7.28, 3.8], [0.09, 8.5, 6.02], [10.57, 6.26, 4.42], [7.56, 7.72, 6.47], [2.72, 4.35, 7.16], [7.61, 11.38, 6.07], [4.51, 4.89, 1.56], [6.5, 4.47, 7.55], [7.77, 2.18, 10.84], [6.41, 5.24, 11.19], [10.26, 7.39, 8.33], [3.58, 9.43, 2.65], [10.03, 3.02, 8.56], [1.54, 3.99, 11.95], [2.62, 5.7, 4.32]]}}, "density": {"method": "The volume that VASP's r²SCAN gave after the learned potential's quench.", "known_error": "Against 31 measured amorphous metals it was 3% high on average, and its root-mean-square error in a change was 9%.", "g_per_cm3": 11.6}, "resistivity": {"method": "Calculated by the Kubo–Greenwood formula, in r²SCAN without spin, by our plane-wave PAW DFT code, at 500 eV on a shifted 3×3×3 mesh. The formula's delta function is broadened to a half-width of 0.1 eV at 1/e of its height. The conductivity is averaged over the axes. The structure is VASP's relaxed one, with no thermal motion, so the temperature enters only by the Fermi function. Spin–orbit coupling, localisation beyond the cell, and a real sample's impurities, voids and surfaces are left out.", "known_error": "It narrowly missed our bar on 93 measured amorphous metals with under 40% of Mn, Fe and Co. It was about 10% low on average, and the root-mean-square error of the logarithm was 26% (32% among films), against 53% for one constant. By a split made afterwards, the 71 that are based on transition metals give 21% against 28%, with 83% of clearly different pairs in the right order, where our bar is 85%. All ten that measure over 300 µΩ cm came out at 0.4 to 0.7 of that. Only one of the 93 held nitrogen, and none was a boride or phosphide of an early transition metal.", "cautions": ["Some of these results are doubtful; see the notes after them."], "at_300_k_microohm_cm": 196.0, "at_other_broadenings_microohm_cm": {"0.05 eV": 196.0, "0.2 eV": 187.0, "0.4 eV": 176.0}, "notes_on_the_results": {"cautions": ["In this cell, the program found no broadening at which the conductivity is level at 300 K.", "Among the checked alloys that were calculated at 100 to 200 µΩ cm, one constant did as well as this method (22%), so a small difference from another such alloy may not be real."]}}, "density_of_states": {"method": "Our sums over the same levels, in r²SCAN without spin, by our plane-wave PAW DFT code, each broadened by exp(−x²/s²) with s = 0.15 eV, and counting both spins.", "known_error": "It wasn't checked against measurements. A measured Sommerfeld coefficient is larger than the bare one, by the electrons' coupling to vibrations and spins.", "at_the_fermi_level_per_ev_and_atom": 0.64}, "notes_on_the_results": {"caution": ["Some or all of this alloy's cells have partly unmixed, into domains about as wide as a cell. So the values can depend on the cell's size, and needn't be a uniform glass's."]}, "run_times": ["r²SCAN ground state and Kubo–Greenwood sums in our DFT code (100 atoms): 320 s on 16 vCPUs (AMD EPYC)."]}